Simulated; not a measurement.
{"series": "A vacancy on Sb's site in different crystals, at a charge of +1, as a scatterer of heat", "what_changes": "the host, in order of its own conductivity", "about": "These values are gathered from the members' own records, and the series may have further members that aren't given here. A pair of members is compared in the methods that have both. The methods disagree on it if two put it in opposite orders, each by more than any stated margin, and it's otherwise too close to tell if one is within that margin. Signs are counted likewise. A percentage is null where the mean size is within the margin. Agreement between methods doesn't show that they're right.", "quantities": [{"quantity": "the thermal resistivity that 1e20 defects per cm³ add at 300 K, in m K/kW", "methods_and_checks": ["Each value is from VASP's force constants in that method, our T-matrix for one defect, and phono3py's Boltzmann equation, with our own sum over the three lowest branches. HSE06 and PBEsol take part of their force constants from r²SCAN, so the three aren't independent. Scattering by free carriers is left out, and for dopants that give them the measured added resistivity is typically four times r²SCAN's. For other impurities r²SCAN's is typically off by a factor of 1.6, either way. Both missed our pass mark of 1.5. Defects nearly always lower the conductivity, so the tally of signs says little here."]}, {"quantity": "the fall in the conductivity, as a mean over directions, at 300 K with 1e20 defects per cm³, in per cent", "methods_and_checks": ["Each value is from VASP's force constants in that method, our T-matrix for one defect, and phono3py's Boltzmann equation, with our own sum over the three lowest branches. HSE06 and PBEsol take part of their force constants from r²SCAN, so the three aren't independent. Scattering by free carriers is left out, and for dopants that give them the measured added resistivity is typically four times r²SCAN's. For other impurities r²SCAN's is typically off by a factor of 1.6, either way. Both missed our pass mark of 1.5. Defects nearly always lower the conductivity, so the tally of signs says little here."]}]}